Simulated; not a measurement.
{"formula": "NaBF4", "space_group": "Cmcm", "property": "relaxed structure and ground state", "method": {"name": "r²SCAN-L", "program": "VASP 6.6.1", "in_general": "The crystal is relaxed with density functional theory in VASP, a plane-wave PAW code, using r²SCAN-L, a meta-GGA functional that takes the density's Laplacian in place of the orbitals' kinetic energy, with spin. DFT starts from a learned potential's guess (PET-MAD or PET-OMat) where that lies near the starting structure, and from the starting structure too where the guess goes far. A few collinear magnetic orders are tried wherever a moment survives, and the relaxation keeps the starting symmetry unless such an order lowers it. All this is at 0 K, for perfectly ordered crystals, without zero-point energy, spin–orbit coupling, a Hubbard U or long-range dispersion forces. VASP gives the energies, forces and stresses, and our own optimiser moves the atoms and the cell, with the stress corrected for the finite cutoff. With moments it converges badly in VASP at these settings. In our tests on 16 small magnets a tenth of its runs failed, and only four crystals had a result after four or more hours on 16 CPUs. Four elements that it doesn't take here converged in it to energies that seem too low by over 0.1 eV per atom, and a compound could do the same.", "caveats": ["In our tests this functional took one or more elements, which it isn't run on, to energies that seem too low by over 0.1 eV per atom. A compound could do the same."]}, "values": {"volume_Å3_per_atom": 11.63, "density_g_per_cm3": 2.61, "formation_energy_eV_per_atom": -3.001, "band_gap_eV": 8.58, "least_direct_gap_eV": 8.85, "magnetic_order": "none"}, "structure": {"cell": {"a": 6.78, "b": 6.081, "c": 6.772}, "sites": [["Na", "4c", 0, 0.1482, 0.25], ["B", "4c", 0, 0.6514, 0.25], ["F", "8f", 0, 0.2122, 0.5817], ["F", "8g", 0.1685, 0.5166, 0.25]], "relaxed_in": "r²SCAN-L", "starting_structure": "a measured one from the Crystallography Open Database", "before_relaxation": {"space_group": "Cmcm", "cell": {"a": 6.837, "b": 6.262, "c": 6.792}, "sites": [["Na", "4c", 0, 0.1552, 0.25], ["B", "4c", 0, 0.6608, 0.25], ["F", "8f", 0, 0.208, 0.5846], ["F", "8g", 0.1644, 0.5312, 0.25]]}}, "measured": ["Measured at an unlisted temperature: a = 6.837 Å, b = 6.262 Å and c = 6.792 Å (Brunton, Acta Crystallographica B, 1968; COD 9007507). The relaxed volume is 4.0% smaller. In the measured cell, the relaxed fractional coordinates put every atom within 0.10 Å of its measured place."], "notes_on_the_results": {"notes": ["Relaxed NaBF₄: space group Cmcm, 12 atoms in the primitive cell, 11.63 Å³ per atom, 2.61 g/cm³", "Neighbours: Na has 8 F at 2.28 to 2.51 Å. B has 4 F at 1.41 Å. F1 has 1 B at 1.41 Å and 2 Na at 2.28 and 2.47 Å. F2 has 1 B at 1.41 Å and 2 Na at 2.39 and 2.51 Å. The shortest Na–Na distance is 3.84 Å.", "Formation energy: −3.001 eV per atom, from bcc Na (space group Im-3m), α-rhombohedral B (space group R-3m) and F₂ molecules.", "Magnetism: no moments survive from a start with parallel spins.", "Band gap (r²SCAN-L): 8.58 eV, indirect, from the zone-boundary point k = (1, 0, 0) to Γ. The least direct gap is 8.85 eV, at Γ. Here k is in the reciprocal axes of the conventional cell."]}, "run_times": {"this_calculation": ["VASP, r²SCAN-L single point, 2 runs (12 atoms): 2.3 min (32 k-points, spin-polarised, light settings) and 3.4 min (150 k-points) on 4 vCPUs (AMD EPYC).", "The learned potential PET-OMat, finite-difference Hessian to precondition DFT's relaxation (12 atoms): 9 s on 4 vCPUs (AMD EPYC).", "VASP, r²SCAN-L relaxation (12 atoms, 32 k-points, 3 steps): 1.9 min on 16 vCPUs (AMD EPYC).", "VASP, r²SCAN-L single point with band energies (12 atoms, 72 k-points, bands at 117 k-points): 3.0 min on 16 vCPUs (AMD EPYC).", "Together these used 1.7 vCPU-hours."]}}